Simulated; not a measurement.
{"molecule": "GaHMeCl", "what": "The cross section and rate for the ionisation of chlorohydrido(methyl)gallium by electrons, with its polarisability, in the gas", "formula": "CH4ClGa", "ligands": {"Me": "methyl"}, "about": "Each species is calculated as one molecule in vacuum, in its lowest form found. Molecules are chosen to fill series, and some have never been made.", "series": ["The ions of MHMeCl, in the gas"], "method": {"structure": "The lowest form found of the neutral, a singlet, from starts that the learned potential OrbMol-v2 proposed. It was relaxed in ωB97X-D3(BJ), in PySCF.", "cross_section": "The binary-encounter-Bethe (BEB) model of Kim and Rudd (Phys. Rev. A 50, 3954), a formula with no fitted constant, on the binding and kinetic energies of Hartree–Fock orbitals from PySCF 2.15.1. Those are in def2-TZVP. The level with the largest share (98%) of the orbital that ωB97X-D3(BJ)'s ion lacks is moved to ωB97M-V's vertical ionisation energy, as is any that lies above that, and the others keep Hartree–Fock's energies, which are often too deep. The rates depend strongly on those levels, so they're rougher than the peak. It's the total over all the ions that a collision gives, but leaves out excitation followed by autoionisation. Orbitals of like energies are listed together. Atoms beyond Ne have that basis uncontracted, and SBKJC core potentials, after Huo and Kim (Chem. Phys. Lett. 319, 576). Ionisation from those cores is left out.", "on_G₀W₀'s_levels": "The same sum, on ωB97X-D3(BJ)'s orbitals in that basis, with their binding energies from PySCF's G₀W₀ (density-fitted, by analytic continuation), and with no level moved. Each estimates a band of the photoelectron spectrum, without spin–orbit coupling, though beyond about 20 eV a real band often breaks up into satellites. Levels that DFT puts deeper than 40 eV only keep DFT's energies, and are marked so. A level's make-up is Löwdin's, in the free atoms' orbitals.", "dipole_and_polarisability": "ωB97M-V without its VV10 term, in PySCF, with all electrons in x2c-TZVPPall and diffuse functions. The polarisability is the electronic part alone, from the dipole in small static fields."}, "checks_against_measurements": ["On 13 measured peak cross sections of main-group molecules (etchants, CO2 and halides of Si, Ga, Ge and Sn), BEB on Hartree–Fock's levels is off by a mean of 1.54 Å² (20.6%), and it misses the limits that were set beforehand (20% in values, 50% in their differences, and 85% of those with the right sign). Its mean signed error is -9.8%, and its largest is 3.71 Å². Its differences between related molecules are 38% off, and 10 of the 11 that are clearly not zero have the right sign. On those 13, BEB on G₀W₀'s levels is off by 22.7%, and misses the limits too. On 7 more (alcohols, oxides of nitrogen and C2H2), which are too few to judge, the two are off by 12.5% and 20.6%, or 16.1% and 19.5% with a rough value for SiMe4.", "The rates, and the cross sections away from the peak, aren't checked.", "On 240 measured photoelectron bands up to 20 eV, of 50 small closed-shell molecules with no metal (matched in order), G₀W₀ is off by a mean of 0.24 eV (1.6%) and at most 1.0 eV, which passes the limit of 3% that was set beforehand. On 58 measured first bands of closed shells, many with heavy atoms, G₀W₀ is off by a mean of 0.15 eV (1.3%) and at most 0.5 eV, which passes the limit of 3% that was set beforehand. Radicals' aren't checked.", "On 16 measured polarisabilities (of hydrides, halides, three metallocenes and OsO4), ωB97M-V is off by a mean of 0.31 Å³ (3.6%), which passes the limit of 6% that was set beforehand, as do its trends. It had no case like this one, so this counts as unchecked."], "vertical_ionisation_energy_eV": {"ωB97M-V": 10.52, "PBE0-D3(BJ)": 10.23, "r²SCAN-D4": 10.07, "B2GP-PLYP-D3(BJ)": 10.45, "CCSD(T)": 10.61}, "Hartree–Fock_orbitals_[binding_eV,kinetic_eV,electrons]": [[11.1, 29.9, 2, "moved to the ionisation energy"], [12.2, 23.1, 2], [12.4, 28.1, 2], [12.8, 23.0, 2], [15.4, 25.8, 4], [16.2, 21.1, 2], [25.5, 37.7, 2], [28.6, 30.6, 2], [32.6, 347.0, 10], [123.7, 166.8, 6], [179.7, 88.6, 2], [305.4, 435.9, 2]], "BEB_cross_section_Å²": {"12 eV": 0.183, "15 eV": 1.23, "20 eV": 3.53, "30 eV": 6.53, "50 eV": 8.93, "70 eV": 9.39, "100 eV": 9.09, "200 eV": 7.24, "500 eV": 4.37, "1000 eV": 2.72}, "its_peak": {"eV": 72, "Å²": 9.39}, "BEB_rate_coefficient_for_Maxwellian_electrons_m³_per_s": {"kT = 2 eV": {"value": 1.8e-16, "with_the_methods'_highest_and_lowest_ionisation_energies": [1.7e-16, 2.1e-16]}, "kT = 3 eV": {"value": 1.7e-15, "with_the_methods'_highest_and_lowest_ionisation_energies": [1.6e-15, 1.8e-15]}, "kT = 5 eV": {"value": 1.2e-14, "with_the_methods'_highest_and_lowest_ionisation_energies": [1.2e-14, 1.3e-14]}, "kT = 10 eV": {"value": 6.5e-14, "with_the_methods'_highest_and_lowest_ionisation_energies": [6.5e-14, 6.7e-14]}}, "on_G₀W₀'s_levels": {"G₀W₀_levels_[binding_eV,kinetic_eV,electrons,make-up]": [[10.7, 31.6, 2, "48% Cl 3p, 25% C 2p"], [11.6, 23.8, 2, "93% Cl 3p"], [11.9, 30.1, 2, "59% Cl 3p, 23% C 2p"], [12.2, 24.6, 2, "49% Cl 3p, 24% H 1s"], [14.6, 26.6, 4, "58% C 2p, 36% H 1s"], [15.4, 22.6, 2, "36% Ga 4s, 22% Cl 3p"], [22.6, 48.2, 2, "48% C 2s, 36% H 1s"], [24.3, 112.4, 2, "61% Cl 3s, 26% Ga 3d"], [26.9, 263.7, 2, "75% Ga 3d, 20% Cl 3s"], [26.9, 346.4, 8, "98% Ga 3d"], [105.8, 165.6, 6, "100% Ga 3p", "DFT's"], [156.7, 87.9, 2, "99% Ga 3s", "DFT's"], [279.5, 435.5, 2, "99% C 1s", "DFT's"]], "BEB_cross_section_Å²": {"12 eV": 0.201, "15 eV": 1.46, "20 eV": 3.94, "30 eV": 7.13, "50 eV": 9.59, "70 eV": 10.0, "100 eV": 9.71, "200 eV": 7.78, "500 eV": 4.74, "1000 eV": 2.96}, "its_peak": {"eV": 71, "Å²": 10.0}, "BEB_rate_coefficient_for_Maxwellian_electrons_m³_per_s": {"kT = 2 eV": 2e-16, "kT = 3 eV": 1.9e-15, "kT = 5 eV": 1.3e-14, "kT = 10 eV": 7.1e-14}, "agreement": "Its first level, at 10.70 eV, is 2% above ωB97M-V's vertical ionisation energy. Its peak is 7% above that on Hartree–Fock's levels, and its rate at kT = 3 eV is 15% above theirs."}, "in_ωB97M-V": {"dipole_moment_D": 2.6, "mean_polarisability_Å³": 8.4}, "atoms_in_ωB97X-D3(BJ)_Å": "Ga 0.000 0.000 0.000; H -0.795 -0.696 -1.141; C 0.827 -0.722 1.611; H 1.872 -0.409 1.659; H 0.324 -0.312 2.491; H 0.777 -1.811 1.653; Cl 0.206 2.134 -0.246", "run_times": ["ωB97X-D3(BJ) relaxations of a neutral species, with its vibrations, and its single points in four functionals and with spin–orbit coupling, and its ions at that structure, its Hartree–Fock orbitals and its dipole in small fields, in PySCF (7 atoms): 217 s on 4 vCPUs (AMD EPYC).", "ωB97X-D3(BJ) single points of a neutral and its cation, with the neutral's Hartree–Fock orbitals and G0W0 levels, in PySCF (7 atoms): 44 s on 4 vCPUs (AMD EPYC)."]}